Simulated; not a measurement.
{"fragment": "CH3C(O)2CHC(CH3)O", "formula": "C5H7O3", "face": "Pt(111)", "about": "Part of a network of reactions for the thermal atomic layer deposition of Pt on itself. The slab was cut from the crystal at rev-vdW-DF2's lattice (a = 3.954 Å), and is 6.8 Å thick, with its lowest 50% of atoms held. In rev-vdW-DF2's tests of this slab with Cl, CO and an adatom, a finer k-mesh than the energies' moved an energy of adsorption by up to 0.02 eV (1.5%), a wider cell (where the site was the same) by 0.03 eV (1.7%), and more held layers by 0.04 eV (2.7%), where the percentages are of those energies' mean size.", "method": "Plane-wave PAW DFT. rev-vdW-DF2 made the structures and vibrations, from starts that learned potentials proposed, and r²SCAN+rVV10, optB88-vdW and RPBE are single points on those structures. optB88-vdW is close kin to rev-vdW-DF2, so their agreement shows little, and RPBE has no dispersion, so it binds large fragments too weakly. A star marks what is adsorbed. Each fragment is alone in its cell on a clean face, where a film that grows is crowded and rough. Energies are electronic, with no zero-point energy unless they say so. The slab is Pt76, with its lowest 38 atoms held, in a cell of 1.29 nm² by 25 Å, with a dipole correction. Its k-mesh is 2×2 shifted for structures and 3×3 shifted for energies, which are extrapolated from a Gaussian smearing of 0.2 eV. Each energy had a search for lower electronic states. rev-vdW-DF2's also tested for a magnet, and the other methods have spin only where it found one. Free molecules and solids were relaxed in rev-vdW-DF2 too, in cells and meshes of their own, and each method has one cutoff for them and the slab. Atoms count as bonded within 1.22 times the sum of their covalent radii plus 0.1 Å, and hollows of different stacking aren't told apart. Wavenumbers are with the slab held still, so by the reduced mass the stretch of a bond to one of its atoms is too low, by up to about half where that atom is much the lighter.", "search": "The learned potential PET-MAD relaxed 112 starts, which were made by docking it at random sites. It then tried 96 changes to the lowest. Another learned potential relaxed 144 more starts. DFT relaxed 3 of the proposed structures.", "known_errors": ["Against 9 binding energies of H, O and small molecules on Ru, Rh and Ir, derived from measurements, the mean absolute error was 0.33 eV (29% of the mean size) in rev-vdW-DF2, 0.49 (43%) in r²SCAN+rVV10, 0.33 (29%) in optB88-vdW and 0.29 (25%) in RPBE. In rev-vdW-DF2, all of them were too strong. RPBE's error is mostly that of NH₃ and two alkanes, which it binds too weakly or not at all. In rev-vdW-DF2, 7 differences between them of over 0.2 eV (0.61 on average) were 25% off, and 100% had the right sign. So rev-vdW-DF2 missed our pass mark (0.2 eV and 25%, with differences under 50% off and 85% right in sign). Trends between faces are barely tested. No measured case had a halogen, a precursor or a large ligand, or was on Mo or a compound.", "A random 75 early fragments were searched again, about three times as hard and from another seed. In rev-vdW-DF2 that found a state over 0.1 eV lower (3% of a mean formation energy) in 6 of them, by at most 0.8 eV. The larger ones among them had had about 50 to 65 starts on PET-MAD, where later ones have 112."], "first_starts_that_became_something_else_on_PET-MAD": {"acac* + O*": 20, "cyclo[C(CH3)(O)CH(C(CH3)(O))O]*": 5, "CH3C(O)CHOC(CH3)O*": 4, "CH3C(CH)O* + CH3C(O)O*": 2, "others": 4}, "formation_energy_eV": {"reaction": "5 CH4(g) + 3 H2O(g) → CH3C(O)2CHC(CH3)O* + 9.5 H2(g)", "rev-vdW-DF2": 6.15, "r²SCAN+rVV10": 6.46, "optB88-vdW": 5.99, "RPBE": 8.85, "range": "2.86 eV, 42% of their mean size (0.47 eV without RPBE)", "signs": "agree"}, "in_rev-vdW-DF2": {"bonded": "O to 1 Pt (×3); C to 1 Pt", "bonds_to_the_slab_Å": {"O6–Pt(s)": [2.13], "C7–Pt(s)": [2.08], "O14–Pt(s)": [2.0], "O15–Pt(s)": [2.0]}, "own_bonds_Å": {"C1–C5": 1.5, "C5–O6": 1.26, "C5–C7": 1.48, "C7–C9": 1.6, "C9–C10": 1.54, "C9–O14": 1.39, "C9–O15": 1.4}, "bader_charge_e": -0.75, "bader_charges_e": {"C1": 0.01, "C5": 0.83, "O6": -1.03, "C7": -0.07, "C9": 1.04, "C10": 0.03, "O14": -0.9, "O15": -0.89}, "work_function_eV": {"clean": 5.95, "with_it": 5.1}, "d_band_centre_of_the_bonded_atoms_when_clean_eV": -2.18, "largest_move_of_a_slab_atom_Å": 0.09, "wavenumbers_cm-1": "60 97 119 132 138 198 215 228 241 259 297 366 371 472 556 572 600 627 686 701 835 853 886 956 989 1011 1046 1056 1091 1153 1255 1326 1330 1395 1416 1420 1433 1498 2931 2956 2975 3008 3038 3045 3064", "poses_and_their_eV_above_it_on_the_structures_mesh": [["O to 1 Pt (×3); C to 1 Pt", 0.0], ["O to 1 Pt (×3); C to 1 Pt", 0.02], ["O to 1 Pt (×3); C to 1 Pt", 0.25]], "structure_Å": "C1 0.00 0.00 3.91; H2 0.98 -0.24 4.35; H3 0.00 1.06 3.61; H4 -0.81 -0.13 4.65; C5 -0.24 -0.80 2.67; O6 0.76 -1.37 2.17; C7 -1.62 -0.88 2.13; H8 -2.25 -0.10 2.59; C9 -2.31 -2.29 2.48; C10 -2.40 -2.49 4.00; H11 -1.39 -2.58 4.43; H12 -2.93 -1.65 4.47; H13 -2.95 -3.42 4.19; O14 -1.55 -3.35 2.00; O15 -3.63 -2.26 2.03; Pt(s) 0.92 -1.71 0.07; Pt(s) -1.66 -0.56 0.07; Pt(s) -1.32 -3.44 0.02; Pt(s) -3.94 -2.25 0.05"}, "run_times": ["a search for a fragment's poses with the learned potential PET-MAD (91 atoms): 1,749 s on 16 vCPUs (Intel Xeon).", "relaxations with a learned potential, and not DFT (91 atoms): 35 s on one shared H100.", "rev-vdW-DF2 relaxation of a slab, 4 runs (76 to 91 atoms): 85 to 404 s each on 16 vCPUs (Intel Xeon).", "rev-vdW-DF2 single point on a slab, with a search for lower electronic states, 3 runs (76 to 91 atoms): 26 to 482 s each on 16 vCPUs (AMD EPYC).", "r²SCAN+rVV10 single point on a slab, with a search for lower electronic states, 2 runs (76 to 91 atoms): 201 to 676 s each on 16 vCPUs (AMD EPYC, Intel Xeon).", "optB88-vdW single point on a slab, with a search for lower electronic states, 2 runs (76 to 91 atoms): 106 to 486 s each on 16 vCPUs (AMD EPYC, Intel Xeon).", "RPBE single point on a slab, with a search for lower electronic states, 2 runs (76 to 91 atoms): 88 to 100 s each on 16 vCPUs (Intel Xeon).", "rev-vdW-DF2 force constants of an adsorbate by finite differences in the DFT code, 3 runs (91 atoms): 801 to 1,311 s each on 16 vCPUs (AMD EPYC, Intel Xeon)."]}